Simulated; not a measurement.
{"series": "on bare Si(100), with buckled dimers (p(2×2)): SiMe₃L dissociates at its bond to L", "what_changes": "the ligand L", "about": "These values are gathered from the members' own records, and the series may have further members that aren't given here. A pair of members is compared in the methods that have both. The methods disagree on it if two put it in opposite orders, each by more than any stated margin, and it's otherwise too close to tell if one is within that margin. Signs are counted likewise. A percentage is null where the mean size is within the margin. Agreement between methods doesn't show that they're right.", "quantities": [{"quantity": "the barrier from the lowest earlier minimum on the surface to the saddle, in eV", "methods_and_checks": ["Plane-wave PAW DFT on slabs in the DFT code, with no zero-point terms. A learned potential proposed the structures, r²SCAN+rVV10 converged them, and any other method is a single point on those. This sort of step missed our check against measurements. Against 2 measured activation energies of water's and methanol's sticking on Si(001), with zero-point terms added, r²SCAN+rVV10 was off by 0.45 eV on average (123% of their mean size), and too low in each. On the same structures the error was 0.27 eV (74%) in HSE06-D3(BJ), 0.33 eV (92%) in rev-vdW-DF2, 0.15 eV (40%) in RPBE. An apparent activation energy of sticking is only a rough measure of the saddle's energy from the gas. No precursor was checked. RPBE has no dispersion term, so can put a state that dispersion binds, as it does a large adsorbed molecule, far too high. The methods' agreement is therefore also counted without it."], "members": [{"member": "Cl", "note": "Its own record lists a doubt.", "r²SCAN+rVV10": 0.35, "HSE06-D3(BJ)": 0.34, "rev-vdW-DF2": 0.36, "RPBE": 0.45}, {"member": "NMe₂", "r²SCAN+rVV10": 0.83, "HSE06-D3(BJ)": 0.9, "rev-vdW-DF2": 0.78, "RPBE": 0.63}], "agreement": {"margin": 0.03, "all methods but RPBE": {"on_each_member's_sign": {"agree": 2, "disagree": 0}, "on_each_pair's_order": {"agree": 1, "disagree": 0}}, "all methods": {"on_each_member's_sign": {"agree": 2, "disagree": 0}, "on_each_pair's_order": {"agree": 1, "disagree": 0}}, "HSE06-D3(BJ) against r²SCAN+rVV10": {"on_each_member's_sign": {"agree": 2, "disagree": 0}, "on_each_pair's_order": {"agree": 1, "disagree": 0}, "mean_difference": 0.03, "mean_absolute_difference_as_percent_of_the_mean_size": 6.8, "mean_absolute_difference_in_changes_between_members_as_percent_of_their_mean_size": 16.7}, "rev-vdW-DF2 against r²SCAN+rVV10": {"on_each_member's_sign": {"agree": 2, "disagree": 0}, "on_each_pair's_order": {"agree": 1, "disagree": 0}, "mean_difference": -0.02, "mean_absolute_difference_as_percent_of_the_mean_size": 5.1, "mean_absolute_difference_in_changes_between_members_as_percent_of_their_mean_size": 12.5}, "RPBE against r²SCAN+rVV10": {"on_each_member's_sign": {"agree": 2, "disagree": 0}, "on_each_pair's_order": {"agree": 1, "disagree": 0}, "mean_difference": -0.05, "mean_absolute_difference_as_percent_of_the_mean_size": 25.4, "mean_absolute_difference_in_changes_between_members_as_percent_of_their_mean_size": 62.5}}}, {"quantity": "the largest rise on the whole way from the reactants to the products, any desorption included, in eV", "methods_and_checks": ["Plane-wave PAW DFT on slabs in the DFT code, with no zero-point terms. A learned potential proposed the structures, r²SCAN+rVV10 converged them, and any other method is a single point on those. This sort of step missed our check against measurements. Against 2 measured activation energies of water's and methanol's sticking on Si(001), with zero-point terms added, r²SCAN+rVV10 was off by 0.45 eV on average (123% of their mean size), and too low in each. On the same structures the error was 0.27 eV (74%) in HSE06-D3(BJ), 0.33 eV (92%) in rev-vdW-DF2, 0.15 eV (40%) in RPBE. An apparent activation energy of sticking is only a rough measure of the saddle's energy from the gas. No precursor was checked. RPBE has no dispersion term, so can put a state that dispersion binds, as it does a large adsorbed molecule, far too high. The methods' agreement is therefore also counted without it."], "members": [{"member": "Cl", "note": "Its own record lists a doubt.", "r²SCAN+rVV10": 0.35, "HSE06-D3(BJ)": 0.34, "rev-vdW-DF2": 0.36, "RPBE": 0.48}, {"member": "NMe₂", "r²SCAN+rVV10": 0.83, "HSE06-D3(BJ)": 0.9, "rev-vdW-DF2": 0.78, "RPBE": 0.63}], "agreement": {"margin": 0.03, "all methods but RPBE": {"on_each_member's_sign": {"agree": 2, "disagree": 0}, "on_each_pair's_order": {"agree": 1, "disagree": 0}}, "all methods": {"on_each_member's_sign": {"agree": 2, "disagree": 0}, "on_each_pair's_order": {"agree": 1, "disagree": 0}}, "HSE06-D3(BJ) against r²SCAN+rVV10": {"on_each_member's_sign": {"agree": 2, "disagree": 0}, "on_each_pair's_order": {"agree": 1, "disagree": 0}, "mean_difference": 0.03, "mean_absolute_difference_as_percent_of_the_mean_size": 6.8, "mean_absolute_difference_in_changes_between_members_as_percent_of_their_mean_size": 16.7}, "rev-vdW-DF2 against r²SCAN+rVV10": {"on_each_member's_sign": {"agree": 2, "disagree": 0}, "on_each_pair's_order": {"agree": 1, "disagree": 0}, "mean_difference": -0.02, "mean_absolute_difference_as_percent_of_the_mean_size": 5.1, "mean_absolute_difference_in_changes_between_members_as_percent_of_their_mean_size": 12.5}, "RPBE against r²SCAN+rVV10": {"on_each_member's_sign": {"agree": 2, "disagree": 0}, "on_each_pair's_order": {"agree": 1, "disagree": 0}, "mean_difference": -0.035, "mean_absolute_difference_as_percent_of_the_mean_size": 28.0, "mean_absolute_difference_in_changes_between_members_as_percent_of_their_mean_size": 68.7}}}, {"quantity": "the saddle's energy from the gas, in eV", "methods_and_checks": ["Plane-wave PAW DFT on slabs in the DFT code, with no zero-point terms. A learned potential proposed the structures, r²SCAN+rVV10 converged them, and any other method is a single point on those. This sort of step missed our check against measurements. Against 2 measured activation energies of water's and methanol's sticking on Si(001), with zero-point terms added, r²SCAN+rVV10 was off by 0.45 eV on average (123% of their mean size), and too low in each. On the same structures the error was 0.27 eV (74%) in HSE06-D3(BJ), 0.33 eV (92%) in rev-vdW-DF2, 0.15 eV (40%) in RPBE. An apparent activation energy of sticking is only a rough measure of the saddle's energy from the gas. No precursor was checked. RPBE has no dispersion term, so can put a state that dispersion binds, as it does a large adsorbed molecule, far too high. The methods' agreement is therefore also counted without it."], "members": [{"member": "Cl", "note": "Its own record lists a doubt.", "r²SCAN+rVV10": -0.33, "HSE06-D3(BJ)": -0.49, "rev-vdW-DF2": -0.29, "RPBE": 0.48}, {"member": "NMe₂", "r²SCAN+rVV10": -0.86, "HSE06-D3(BJ)": -0.96, "rev-vdW-DF2": -0.76, "RPBE": 0.44}], "agreement": {"margin": 0.03, "all methods but RPBE": {"on_each_member's_sign": {"agree": 2, "disagree": 0}, "on_each_pair's_order": {"agree": 1, "disagree": 0}}, "all methods": {"on_each_member's_sign": {"agree": 0, "disagree": 2}, "on_each_pair's_order": {"agree": 1, "disagree": 0}}, "HSE06-D3(BJ) against r²SCAN+rVV10": {"on_each_member's_sign": {"agree": 2, "disagree": 0}, "on_each_pair's_order": {"agree": 1, "disagree": 0}, "mean_difference": -0.13, "mean_absolute_difference_as_percent_of_the_mean_size": 21.8, "mean_absolute_difference_in_changes_between_members_as_percent_of_their_mean_size": 11.3}, "rev-vdW-DF2 against r²SCAN+rVV10": {"on_each_member's_sign": {"agree": 2, "disagree": 0}, "on_each_pair's_order": {"agree": 1, "disagree": 0}, "mean_difference": 0.07, "mean_absolute_difference_as_percent_of_the_mean_size": 11.8, "mean_absolute_difference_in_changes_between_members_as_percent_of_their_mean_size": 11.3}, "RPBE against r²SCAN+rVV10": {"on_each_member's_sign": {"agree": 0, "disagree": 2}, "on_each_pair's_order": {"agree": 1, "disagree": 0}, "mean_difference": 1.06, "mean_absolute_difference_as_percent_of_the_mean_size": 177.3, "mean_absolute_difference_in_changes_between_members_as_percent_of_their_mean_size": 92.5}}}, {"quantity": "the adsorption energy, in eV", "methods_and_checks": ["Plane-wave PAW DFT on slabs in the DFT code, with no zero-point terms. A learned potential proposed the structures, r²SCAN+rVV10 converged them, and any other method is a single point on those. This sort of step missed our check against measurements. Against 2 measured activation energies of water's and methanol's sticking on Si(001), with zero-point terms added, r²SCAN+rVV10 was off by 0.45 eV on average (123% of their mean size), and too low in each. On the same structures the error was 0.27 eV (74%) in HSE06-D3(BJ), 0.33 eV (92%) in rev-vdW-DF2, 0.15 eV (40%) in RPBE. An apparent activation energy of sticking is only a rough measure of the saddle's energy from the gas. No precursor was checked. RPBE has no dispersion term, so can put a state that dispersion binds, as it does a large adsorbed molecule, far too high. The methods' agreement is therefore also counted without it."], "members": [{"member": "Cl", "note": "Its own record lists a doubt.", "r²SCAN+rVV10": -0.68, "HSE06-D3(BJ)": -0.83, "rev-vdW-DF2": -0.65, "RPBE": 0.03}, {"member": "NMe₂", "r²SCAN+rVV10": -1.7, "HSE06-D3(BJ)": -1.87, "rev-vdW-DF2": -1.54, "RPBE": -0.19}], "agreement": {"margin": 0.03, "all methods but RPBE": {"on_each_member's_sign": {"agree": 2, "disagree": 0}, "on_each_pair's_order": {"agree": 1, "disagree": 0}}, "all methods": {"on_each_member's_sign": {"agree": 1, "disagree": 0, "too_close_to_tell": 1}, "on_each_pair's_order": {"agree": 1, "disagree": 0}}, "HSE06-D3(BJ) against r²SCAN+rVV10": {"on_each_member's_sign": {"agree": 2, "disagree": 0}, "on_each_pair's_order": {"agree": 1, "disagree": 0}, "mean_difference": -0.16, "mean_absolute_difference_as_percent_of_the_mean_size": 13.4, "mean_absolute_difference_in_changes_between_members_as_percent_of_their_mean_size": 2.0}, "rev-vdW-DF2 against r²SCAN+rVV10": {"on_each_member's_sign": {"agree": 2, "disagree": 0}, "on_each_pair's_order": {"agree": 1, "disagree": 0}, "mean_difference": 0.095, "mean_absolute_difference_as_percent_of_the_mean_size": 8.0, "mean_absolute_difference_in_changes_between_members_as_percent_of_their_mean_size": 12.7}, "RPBE against r²SCAN+rVV10": {"on_each_member's_sign": {"agree": 1, "disagree": 0, "too_close_to_tell": 1}, "on_each_pair's_order": {"agree": 1, "disagree": 0}, "mean_difference": 1.11, "mean_absolute_difference_as_percent_of_the_mean_size": 93.3, "mean_absolute_difference_in_changes_between_members_as_percent_of_their_mean_size": 78.4}}}, {"quantity": "the reaction energy, in eV", "methods_and_checks": ["Plane-wave PAW DFT on slabs in the DFT code, with no zero-point terms. A learned potential proposed the structures, r²SCAN+rVV10 converged them, and any other method is a single point on those. This sort of step missed our check against measurements. Against 2 measured activation energies of water's and methanol's sticking on Si(001), with zero-point terms added, r²SCAN+rVV10 was off by 0.45 eV on average (123% of their mean size), and too low in each. On the same structures the error was 0.27 eV (74%) in HSE06-D3(BJ), 0.33 eV (92%) in rev-vdW-DF2, 0.15 eV (40%) in RPBE. An apparent activation energy of sticking is only a rough measure of the saddle's energy from the gas. No precursor was checked. RPBE has no dispersion term, so can put a state that dispersion binds, as it does a large adsorbed molecule, far too high. The methods' agreement is therefore also counted without it."], "members": [{"member": "Cl", "note": "Its own record lists a doubt.", "r²SCAN+rVV10": -2.34, "HSE06-D3(BJ)": -2.53, "rev-vdW-DF2": -2.18, "RPBE": -1.34}, {"member": "NMe₂", "r²SCAN+rVV10": -2.53, "HSE06-D3(BJ)": -2.73, "rev-vdW-DF2": -2.34, "RPBE": -1.23}], "agreement": {"margin": 0.03, "all methods but RPBE": {"on_each_member's_sign": {"agree": 2, "disagree": 0}, "on_each_pair's_order": {"agree": 1, "disagree": 0}}, "all methods": {"on_each_member's_sign": {"agree": 2, "disagree": 0}, "on_each_pair's_order": {"agree": 0, "disagree": 1}}, "HSE06-D3(BJ) against r²SCAN+rVV10": {"on_each_member's_sign": {"agree": 2, "disagree": 0}, "on_each_pair's_order": {"agree": 1, "disagree": 0}, "mean_difference": -0.195, "mean_absolute_difference_as_percent_of_the_mean_size": 8.0, "mean_absolute_difference_in_changes_between_members_as_percent_of_their_mean_size": 5.3}, "rev-vdW-DF2 against r²SCAN+rVV10": {"on_each_member's_sign": {"agree": 2, "disagree": 0}, "on_each_pair's_order": {"agree": 1, "disagree": 0}, "mean_difference": 0.175, "mean_absolute_difference_as_percent_of_the_mean_size": 7.2, "mean_absolute_difference_in_changes_between_members_as_percent_of_their_mean_size": 15.8}, "RPBE against r²SCAN+rVV10": {"on_each_member's_sign": {"agree": 2, "disagree": 0}, "on_each_pair's_order": {"agree": 0, "disagree": 1}, "mean_difference": 1.15, "mean_absolute_difference_as_percent_of_the_mean_size": 47.2, "mean_absolute_difference_in_changes_between_members_as_percent_of_their_mean_size": 157.9}}}]}